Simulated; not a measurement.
{"formula": "Sc3CuGa2", "space_group": "P-3m1", "property": "Bader charges", "method": {"name": "r²SCAN, with Bader's analysis of the density", "program": "our DFT code", "known_error": "In our tests on over 100 crystals, our DFT code's and VASP's mean charges of an element differed by 0.01 e in the median, and by about 0.3 e at most, in perchlorates, where our DFT code's match a calculation with all the electrons."}, "notes": ["Sites are numbered by element in the order of the structure's list, and are given only where an element's atoms differ by 0.05 e or more.", "A Bader charge is not an oxidation state: in a salt it's usually smaller, and in an alloy it also counts how the atoms share the space.", "Our own script averages the atoms' charges, and gives any maximum of the density on a bond between two like atoms of a non-metal or metalloid to those atoms.", "Electrons between the atoms, as in an electride, count as an atom's unless the density has a maximum there."], "values": {"mean_charges_e": {"Sc": 1.44, "Cu": -1.25, "Ga": -1.54}, "charges_of_unlike_sites_e": {"Sc1": 1.45, "Sc2": 1.47, "Sc3": 1.41, "Ga1": -1.77, "Ga2": -1.47, "Ga3": -1.47}, "mean_basin_volumes_Å3": {"Sc": 11.9, "Cu": 21.7, "Ga": 25.7}}, "structure": {"cell": {"a": 4.679, "c": 11.483}, "sites": [["Sc", "2c", 0, 0, 0.2465], ["Sc", "2d", "1/3", "2/3", 0.0811], ["Sc", "2d", "1/3", "2/3", 0.5849], ["Cu", "2d", "1/3", "2/3", 0.8262], ["Ga", "1a", 0, 0, 0], ["Ga", "1b", 0, 0, 0.5], ["Ga", "2d", "1/3", "2/3", 0.3256]], "relaxed_in": "r²SCAN", "starting_structure": "a calculated one from the Alexandria database"}, "ground_state": {"method": "r²SCAN", "program": "our DFT code", "energy_above_hull_meV_per_atom": 32, "magnetic_order": "none"}, "run_times": {"this_property": ["Our DFT code, r²SCAN single point with Bader charges (12 atoms, 540 k-points): 32 s on 4 vCPUs (AMD EPYC)."]}}